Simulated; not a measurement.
{"formula": "HfNb8B12", "space_group": "Immm", "property": "orbital make-up of the electronic states", "method": {"name": "r²SCAN, with Löwdin's projections of the states", "program": "our DFT code", "known_error": "In our tests on 61 crystals, our DFT code and VASP agreed within 0.05 eV on a centre and 1 point on a share nine times in ten, but another choice of orbitals often changes a share by 10 to 60% of itself, and typically moves a centre by 0.1 eV, or by 0.3 for an early metal's d and 0.7 for a metal's p."}, "notes": ["Our DFT code projects the states on free atoms' orbitals, made orthogonal by Löwdin's method, and our own script averages over energy, so counts and shares are approximate.", "A shell's centre is the mean energy of the middle 80% of its filled states, over all its element's atoms, and its marks are the means around their 10% and 90% points. Its count includes its share of the bonds, so a formally empty shell has one too.", "Energies are from the Fermi level, and states are counted down to −17 eV. A shell may have gaps between its marks, so its centre is a mean and needn't be a level. Weight in a distant band can pull a mark far out, and the centre too.", "Densities of states are of both spins, and are converged to about 5%, except beside narrow peaks and in dips. Those at the Fermi level are averaged over about 0.1 eV, so beside a steep edge they take in its tail.", "The rest of the states lies in shells that aren't named, such as most elements' outer s, or in no orbital, as between the atoms. Most metals' empty p shells aren't projected on, so their neighbours' counts and shares take in part of that weight.", "These states are calculated without spin–orbit coupling, which would split Hf 5d."], "values": {"filled_shells": {"Hf 5d": {"electrons_per_atom": 3.0, "centre_eV": -4.35, "lower_mark_eV": -10.1, "upper_mark_eV": -1.4}, "Nb 4d": {"electrons_per_atom": 4.1, "centre_eV": -3.52, "lower_mark_eV": -7.9, "upper_mark_eV": -1.1}, "B 2p": {"electrons_per_atom": 2.5, "centre_eV": -5.08, "lower_mark_eV": -9.5, "upper_mark_eV": -2.5}}, "states_at_the_fermi_level_per_eV_per_atom": 0.24, "mean_states_per_eV_per_atom_in_ranges_from_the_fermi_level": {"−1.5 to 0 eV": 0.19, "−0.3 to 0 eV": 0.23, "0 to 0.3 eV": 0.27, "0 to 1.5 eV": 0.35}, "shares_at_the_fermi_level_percent": {"Nb 4d": 78, "B 2p": 15, "Hf 5d": 4, "the rest": 3}, "states_at_the_fermi_level_per_eV_per_atom_of_its_element": {"Hf 5d": 0.22, "Nb 4d": 0.49, "B 2p": 0.064}}, "structure": {"cell": {"a": 3.151, "b": 3.324, "c": 42.331}, "sites": [["Hf", "2a", 0, 0, 0], ["Nb", "4i", 0, 0, 0.3331], ["Nb", "4j", 0.5, 0, 0.0623], ["Nb", "4j", 0.5, 0, 0.2717], ["Nb", "4j", 0.5, 0, 0.3945], ["B", "4i", 0, 0, 0.1456], ["B", "4i", 0, 0, 0.1883], ["B", "4i", 0, 0, 0.4783], ["B", "4j", 0.5, 0, 0.123], ["B", "4j", 0.5, 0, 0.2109], ["B", "4j", 0.5, 0, 0.4553]], "relaxed_in": "r²SCAN", "starting_structure": "a calculated one from the Materials Project"}, "ground_state": {"method": "r²SCAN", "program": "our DFT code", "energy_above_hull_meV_per_atom": 5, "magnetic_order": "none"}, "notes_on_the_results": {"notes": ["Within 1.5 eV of the Fermi level the density of states, per eV and atom and averaged over about 0.1 eV, is highest (0.41) at +1.45 eV. Within 1.5 eV of the Fermi level it is lowest (0.12) at −0.75 eV."]}, "run_times": {"this_property": ["Our DFT code, r²SCAN single point with density of states (21 atoms, 11×11×11 k-mesh, 21×21×21 k-mesh for the density of states): 8.6 min on 16 vCPUs (AMD EPYC)."]}}